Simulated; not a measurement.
{"formula": "BaAu(HF2)F4", "space_group": "P-1", "property": "Bader charges", "method": {"name": "r²SCAN, with Bader's analysis of the density", "program": "our DFT code", "known_error": "In our tests on over 100 crystals, our DFT code's and VASP's mean charges of an element differed by 0.01 e in the median, and by about 0.3 e at most, in perchlorates, where our DFT code's match a calculation with all the electrons."}, "notes": ["Sites are numbered by element in the order of the structure's list, and are given only where an element's atoms differ by 0.05 e or more.", "A Bader charge is not an oxidation state: in a salt it's usually smaller, and in an alloy it also counts how the atoms share the space.", "Our own script averages the atoms' charges, and gives any maximum of the density on a bond between two like atoms of a non-metal or metalloid to those atoms.", "The values leave out spin–orbit coupling.", "The remaining notes are on the crystal's structure and ground state.", "In our tests on compounds of Rh, Ir, Pd, Pt or Au with oxygen or a halogen, the gap in r²SCAN was typically 30 to 50% narrower than HSE06's, which may itself be too wide.", "With spin–orbit coupling a gap in r²SCAN is usually too narrow, so it needn't be nearer the real one than the gap without."], "structure": {"cell": {"a": 4.615, "b": 5.029, "c": 6.28, "alpha": 97.32, "beta": 110.77, "gamma": 90.72}, "sites": [["Ba", "1a", 0, 0, 0], ["Au", "1h", 0.5, 0.5, 0.5], ["H", "1e", 0.5, 0.5, 0], ["F", "2i", 0.144, 0.581, 0.2452], ["F", "2i", 0.2619, 0.1694, 0.469], ["F", "2i", 0.4835, 0.717, 0.9643]], "relaxed_in": "r²SCAN", "starting_structure": "a calculated one from the Alexandria database"}, "values": {"mean_charges_e": {"Ba": 1.78, "Au": 1.53, "H": 0.74, "F": -0.67}, "charges_of_unlike_sites_e": {"F1": -0.62, "F2": -0.6, "F3": -0.81}, "mean_basin_volumes_Å3": {"Ba": 24.1, "Au": 19.0, "H": 0.8, "F": 15.1}}, "ground_state": {"method": "r²SCAN", "program": "our DFT code", "energy_above_hull_meV_per_atom": 11, "magnetic_order": "none"}, "run_times": {"this_property": ["Our DFT code, r²SCAN single point with Bader charges (9 atoms, 320 k-points): 10 s on 16 vCPUs (AMD EPYC)."]}}